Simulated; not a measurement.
{"formula": "TlCr3S5", "space_group": "C2/m", "property": "orbital make-up of the electronic states", "method": {"name": "r²SCAN, with Löwdin's projections of the states", "program": "our DFT code", "known_error": "In our tests on 61 crystals, our DFT code and VASP agreed within 0.05 eV on a centre and 1 point on a share nine times in ten, but another choice of orbitals often changes a share by 10 to 60% of itself, and typically moves a centre by 0.1 eV, or by 0.3 for an early metal's d and 0.7 for a metal's p."}, "notes": ["Our DFT code projects the states on free atoms' orbitals, made orthogonal by Löwdin's method, and our own script averages over energy, so counts and shares are approximate.", "A shell's centre is the mean energy of the middle 80% of its filled states, over all its element's atoms, and its marks are the means around their 10% and 90% points. Its count includes its share of the bonds, so a formally empty shell has one too.", "Energies are from the valence-band top, and states are counted down to −17 eV. A shell may have gaps between its marks, so its centre is a mean and needn't be a level. Weight in a distant band can pull a mark far out, and the centre too.", "The shares of the highest filled and the lowest empty state are means over any states that are degenerate with them. Those within 0.3 eV can differ, since a flatter band nearby can outweigh that state.", "The rest of the states lies in shells that aren't named, such as most elements' outer s, or in no orbital, as between the atoms. Most metals' empty p shells aren't projected on, so their neighbours' counts and shares take in part of that weight.", "These states are calculated without spin–orbit coupling, which would split Tl 6p.", "The remaining notes are on the crystal's structure and ground state.", "r²SCAN can choose the wrong magnetic order, or give one to a crystal that really has none."], "caution": "The crystal's structure or ground state is in some doubt; see the notes after the results.", "values": {"filled_shells": {"Tl 6s": {"electrons_per_atom": 1.8, "centre_eV": -4.95, "lower_mark_eV": -6.7, "upper_mark_eV": -2.1}, "Tl 6p": {"electrons_per_atom": 0.9, "centre_eV": null, "lower_mark_eV": null, "upper_mark_eV": -1.4}, "Cr 3d": {"electrons_per_atom": 4.7, "centre_eV": -2.55, "lower_mark_eV": -5.8, "upper_mark_eV": -1.0}, "S 3p": {"electrons_per_atom": 4.7, "centre_eV": -3.31, "lower_mark_eV": -5.5, "upper_mark_eV": -1.1}}, "shares_within_0.3_eV_of_the_valence_band_top_percent": {"S 3p": 61, "Cr 3d": 32, "Tl 6s": 3, "Tl 6p": 2, "the rest": 2}, "shares_within_0.3_eV_of_the_conduction_band_bottom_percent": {"Cr 3d": 63, "S 3p": 18, "Tl 6p": 9, "the rest": 10}, "shares_of_the_highest_filled_state_percent": {"S 3p": 63, "Cr 3d": 32, "Tl 6s": 3, "Tl 6p": 1, "the rest": 2}, "shares_of_the_lowest_empty_state_percent": {"Cr 3d": 59, "S 3p": 15, "Tl 6p": 15, "the rest": 11}}, "structure": {"cell": {"a": 19.435, "b": 3.501, "c": 12.006, "beta": 122.22}, "sites": [["Tl", "4i", 0.2372, 0, 0.3238], ["Cr", "2a", 0, 0, 0], ["Cr", "2c", 0, 0, 0.5], ["Cr", "4i", 0.3364, 0, 0.1122], ["Cr", "4i", 0.4866, 0, 0.7273], ["S", "4i", 0.0763, 0, 0.8933], ["S", "4i", 0.0911, 0, 0.4179], ["S", "4i", 0.2443, 0, 0.8818], ["S", "4i", 0.4204, 0, 0.8462], ["S", "4i", 0.422, 0, 0.3505]], "relaxed_in": "r²SCAN", "starting_structure": "a calculated one from the Materials Project"}, "ground_state": {"method": "r²SCAN", "program": "our DFT code", "energy_above_hull_meV_per_atom": 0, "magnetic_order": "ferrimagnetic", "kind_of_order_is_decided_in_this_method": false}, "notes_on_the_results": {"notes": ["Part of Tl 6p lies far down, among the s bands, which pull its lower mark down to −13.2 eV, and can pull its centre too, which comes out at −5.46 eV, so neither is given as a value.", "The remaining notes are on the crystal's structure and ground state.", "The magnetic order is undecided, since the lowest states are too close to rank with confidence.", "Against the structure on which the magnetic orders were first compared, the lowest one's relaxation shifts atoms by up to 0.09 Å.", "Without a U, the gap in r²SCAN of a compound with moments on an open d shell can be several times too narrow."]}, "run_times": {"this_property": ["Our DFT code, r²SCAN single point with density of states (18 atoms, 9×9×9 k-mesh, 17×17×17 k-mesh for the density of states, spin-polarised): 8.2 min on 16 vCPUs (AMD EPYC)."]}}